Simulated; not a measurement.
{"formula": "NiGa2", "space_group": "I4/mmm", "property": "Bader charges", "method": {"name": "r²SCAN, with Bader's analysis of the density", "program": "our DFT code", "known_error": "In our tests on over 100 crystals, our DFT code's and VASP's mean charges of an element differed by 0.01 e in the median, and by about 0.3 e at most, in perchlorates, where our DFT code's match a calculation with all the electrons."}, "notes": ["Sites are numbered by element in the order of the structure's list, and are given only where an element's atoms differ by 0.05 e or more.", "A Bader charge is not an oxidation state: in a salt it's usually smaller, and in an alloy it also counts how the atoms share the space.", "Our own script averages the atoms' charges, and gives any maximum of the density on a bond between two like atoms of a non-metal or metalloid to those atoms.", "Electrons between the atoms, as in an electride, count as an atom's unless the density has a maximum there."], "values": {"mean_charges_e": {"Ni": -0.57, "Ga": 0.29}, "charges_of_unlike_sites_e": {"Ga1": 0.23, "Ga2": 0.34}, "mean_basin_volumes_Å3": {"Ni": 13.7, "Ga": 15.4}}, "structure": {"cell": {"a": 3.986, "c": 11.192}, "sites": [["Ni", "4e", 0, 0, 0.1188], ["Ga", "4c", 0, 0.5, 0], ["Ga", "4d", 0, 0.5, 0.25]], "relaxed_in": "r²SCAN", "starting_structure": "a calculated one from the Alexandria database"}, "ground_state": {"method": "r²SCAN", "program": "our DFT code", "energy_above_hull_meV_per_atom": 30, "magnetic_order": "none"}, "run_times": {"this_property": ["Our DFT code, r²SCAN single point with Bader charges (6 atoms, 972 k-points): 16 s on 4 vCPUs (AMD EPYC)."]}}